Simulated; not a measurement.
{"property": "capture of carriers at a defect's level", "host": "bixbyite Y₂O₃", "formula": "Y2O3", "space_group": "Ia-3", "defect": "a vacancy of O", "symbol": "v_O", "level": "(0/-1)", "series": ["Capture at the levels of v_O in bixbyite Y₂O₃", "Capture at the (0/-1) level of v_O in bixbyite Y₂O₃, alone and with a neighbouring defect", "Capture at the (0/-1) level of defects on a site of O in bixbyite Y₂O₃", "Capture at the (0/-1) level of a vacancy on an anion's site, in several hosts"], "method": "Every value is calculated by DFT, and not measured, in our plane-wave PAW DFT code. Each is under its method's name: the screened hybrid HSE06; DD-r²SCAN, which is r²SCAN with a share of 1/ε∞ = 0.267 of unscreened exact exchange; the middle-range hybrid HISS; or plain r²SCAN, whose gap is too narrow. The cell has 160 sites, on r²SCAN's lattice, with one mean-value k-point and smooth cutoffs centred on 510 eV (HSE06 and HISS) and 540 eV (DD-r²SCAN and r²SCAN). Each charge's start came from a search of many sites, shapes and spins in r²SCAN and HSE06, on an earlier build. HSE06 relaxed those starts. To find two states that a downhill path joins, one charge's structure is then given the other charge and relaxed. Each method relaxed both states at those spins, and followed each along the line through the minima, with closed shells kept unpolarised. Lower electronic states were searched for at both minima's structures, and not at the other points. The points take a looser SCF tolerance than the default, which moved a test's energy by under 0.2 meV. Where the carrier leaves its orbital on the defect, the difference of the two curves is extended as a straight line. Levels have Kumagai and Oba's correction (Phys. Rev. B 89, 195205), and count from that method's own band edges. The ions beyond the cell are added, as a second vibration that a point charge displaces, to the relaxation energies, Huang–Rhys factors, light, barriers and cross-sections. Cross-sections follow Alkauskas, Yan and Van de Walle (Phys. Rev. B 90, 075202), on each method's anharmonic curves. All take HSE06's electron–phonon coupling with the bands within 26 meV of the edge, uncorrected for the cell's charge, and a point charge's Sommerfeld factor at HSE06's harmonic mean mass. That analysis is by our own code. There is no spin–orbit coupling, dispersion term, vibrational entropy or narrowing of the gap by vibrations.", "lab_check": {"result": "This kind missed most of the marks that were set before it was compared with measurements. Only its levels passed. The figures are HSE06's, mostly for Si, Ge and GaN, and no gate oxide or silicon nitride was checked.", "levels": "Passed in HSE06 and DD-r²SCAN, and missed in the other two. 55 of 57 were found, and missed by 0.13 eV on average (10% of the gap), and by up to 0.67. DD-r²SCAN's missed by 0.13, HISS's by 0.18 and r²SCAN's by 0.28. Differences within a host missed by 0.14 eV, which is 90% of their mean size, though those over 0.2 eV had the right sign in 93% of pairs. The only three in oxides (Ga₂O₃ and ZnO) were all about 0.4 eV too shallow (34 to 71% of their depth). HSE06's gaps of GaN and AlN are 8% too narrow, and the other hybrids' 5 to 16% too wide. Oxides' gaps may be further off.", "relaxation_energies": "Missed. 20 were too large by 0.17 eV on average (53% of the measured mean), as an offset and not a factor, and the other hybrids' were larger still. In GaN about 0.07 eV of that comes from how the measured ones are defined. Changes within a host were good to 28%, and those over 0.1 eV had the right sign in 96% of pairs. Ten phonon energies were 37% too low, largely as they leave out the ions beyond the cell.", "light": "Missed. All 16 energies were too low, by 0.45 eV on average (17%; DD-r²SCAN's missed by 12% and HISS's by 11%) and by up to 1.3 in ZnO, though changes over 0.2 eV within a host all had the right sign. Ten widths in GaN were within 11% on average, but their order was unreliable.", "cross_sections": "Missed badly. 30 of 44 got a value. The 16 that release under three times their relaxation energy were off by a median factor of 10, and by up to 10⁵. The other 14 were off by a median factor of about 6,000, and by up to 10¹⁰ or more, nearly all too low, as were all 7 at attractive centres.", "barriers": "Missed. The cross-sections' own had a value for only 11, which missed by 0.02 eV on average, or as much as their size. Of the 16 classical barriers on the curves, 8 were under 0.1 eV, and the rest were 0.12 to 2.3 eV. So a high barrier or a small cross-section here doesn't show that the real capture is slow."}, "known_error": "A random sample, of 69 levels of 25 defects, was repeated in HSE06 in a cell about twice as large, at one k-point. In gaps over 2 eV the levels moved by 0.3% of the gap on average, the relaxation energies by 1.5% of their mean and the barriers by 5% of theirs. In narrower gaps those were 1.3%, 7% and 27%, the last mostly in a few cases. Cross-sections typically moved under twofold, but at worst by over 10⁵ (in Ge). By the later, fuller set of those repeats, about one in nine distances between the minima, and one in seven Huang–Rhys factors, moved by 10% or more. Searching 26 crossings in all coordinates changed their barriers by about 20% of their mean, and lowered 5 by over 0.1 eV. In a small cell, VASP's HSE06 repeated 172 sums of the two relaxation energies to 0.3% of their mean in the wider gaps, and to 0.5% in the narrower. In one more it ended in another electronic state, and was 55% higher. A barrier that rests on an extended curve is rough. Searching 61 defects again, with three times the random moves, found a lower state at 7 of their 183 stable charges (4%).", "definitions": "Q is the mass-weighted distance along the straight line from the higher charge's minimum (x = 0) to the lower's (x = 1). A charge's relaxation energy is its energy at the other's structure above its own minimum. Its phonon energy is from the cell's curvature along Q about that minimum, and its Huang–Rhys factor counts the phonons in its relaxation. A barrier on the curves is the least classical energy at which the two states meet, with the carrier at its band's edge. Tunnelling or a crossing off the line can make a real activation energy far lower, and a repulsive centre's field adds to it. Marcus's is (released − λ)²/4λ, for the mean relaxation energy λ, where the two are within twofold. A capture is inverted if it releases more than the final charge's relaxation energy. Light's energies are vertical ones, between the level and that band's edge. They're given where they lie in the gap and both charges keep the carrier on the defect, and don't show that it glows. A width is at half height, for a Gaussian. It takes one vibration along the line for all those in the cell, and so is narrower than they would give wherever soft and stiff ones both take part. A cross-section is for direct capture by many phonons alone, into one final structure, and is the coefficient over √(3kT/m), with the density-of-states mass. It leaves out capture through excited or hydrogen-like states, other vibrations, Auger capture and light, so a real one can be far larger. The carrier is taken to be in its band, though many oxides trap holes by themselves. A host's atom between the sites, with an empty site beside it, has sometimes just swung aside by about 1 Å, with its bonds whole. A small v is a vacancy.", "notes_with_values_in_HSE06_unless_they_name_another_method": ["In this host HSE06 traps a hole with no defect, about 0.13 eV from its band's edge. So a defect binds one only by as much as its level is deeper than that."], "band_gap_eV": {"HSE06": 5.66, "DD-r²SCAN": 6.82, "HISS": 6.42, "r²SCAN": 4.67}, "level_above_valence_band_eV": {"HSE06": 5.39, "DD-r²SCAN": 6.1, "HISS": 6.1, "r²SCAN": 4.55}, "distance_between_the_minima_u½Å": {"HSE06": 1.97, "DD-r²SCAN": 1.96, "HISS": 2.04, "r²SCAN": 1.8}, "longest_move_of_an_atom_Å": {"HSE06": 0.1, "DD-r²SCAN": 0.1, "HISS": 0.1, "r²SCAN": 0.08}, "part_of_each_relaxation_energy_from_ions_beyond_the_cell_eV": 0.29, "states": [{"charge": 0, "net_spin_μB": 0, "structure_in_HSE06": "A 4-fold site of O is empty.", "relaxation_energy_eV": {"HSE06": 0.8, "DD-r²SCAN": 0.84, "HISS": 0.86, "r²SCAN": 0.74}, "phonon_energy_meV": {"HSE06": 33, "DD-r²SCAN": 35, "HISS": 34, "r²SCAN": 34}, "Huang_Rhys_factor": {"HSE06": 19.0, "DD-r²SCAN": 20.0, "HISS": 21.0, "r²SCAN": 17.0}}, {"charge": -1, "net_spin_μB": 1, "structure_in_HSE06": "A 4-fold site of O is empty.", "relaxation_is_a_rough_one_from_an_extended_curve_in": "r²SCAN", "relaxation_energy_eV": {"HSE06": 0.71, "DD-r²SCAN": 0.78, "HISS": 0.76, "r²SCAN": 0.67}, "phonon_energy_meV": {"HSE06": 32, "DD-r²SCAN": 33, "HISS": 32, "r²SCAN": 32}, "Huang_Rhys_factor": {"HSE06": 17.0, "DD-r²SCAN": 18.0, "HISS": 18.0, "r²SCAN": 16.0}}], "electron_capture": {"reaction": "v_O(0) + e⁻ → v_O(-1)", "centre": "neutral", "energy_released_eV": {"HSE06": 0.27, "DD-r²SCAN": 0.71, "HISS": 0.32, "r²SCAN": 0.13}, "barrier_on_the_curves_eV": {"HSE06": 0.08, "DD-r²SCAN": 0.0, "HISS": 0.07, "r²SCAN": 0.12}, "Marcus's_barrier_eV": {"HSE06": 0.08, "DD-r²SCAN": 0.0, "HISS": 0.07, "r²SCAN": 0.12}, "absorbed_light_that_frees_the_carrier_eV": {"HSE06": 1.08, "DD-r²SCAN": 1.55, "HISS": 1.19, "r²SCAN": 0.86}, "doubts_on_the_cross_section": "With the coupling at v_O(0) instead, HSE06 gives 6.4e-16 cm².", "direct_multiphonon_cross_section_at_300_K_cm²": {"HSE06": 1.6e-18, "DD-r²SCAN": 2.8e-17, "HISS": 2.1e-18, "r²SCAN": 2.4e-19}, "its_range_among_the_hybrids_in_decades": 1.2, "in_HSE06": {"coupling_eV_per_u½Å": 0.0017, "coupling_taken_at": "v_O(-1)", "Sommerfeld_factor_at_300_K": 1.0, "coefficient_at_300_K_cm³_per_s": 2.6e-11, "cross_section_cm²": {"150 K": 1.1e-18, "450 K": 2.1e-18}, "its_activation_energy_near_300_K_eV": 0.02}}, "hole_capture": {"reaction": "v_O(-1) + h⁺ → v_O(0)", "centre": "attractive", "energy_released_eV": {"HSE06": 5.39, "DD-r²SCAN": 6.1, "HISS": 6.1, "r²SCAN": 4.55}, "barrier_on_the_curves_eV": {"HSE06": "over 2.5", "DD-r²SCAN": "over 2.5", "HISS": "over 2.5", "r²SCAN": "over 2.5"}, "Marcus's_barrier_eV": {"HSE06": "over 2.5", "DD-r²SCAN": "over 2.5", "HISS": "over 2.5", "r²SCAN": "over 2.5"}, "emitted_light_eV": {"HSE06": 4.58, "DD-r²SCAN": 5.27, "HISS": 5.23, "r²SCAN": 3.81}, "its_width_at_0_K_eV": {"HSE06": 0.47, "DD-r²SCAN": 0.48, "HISS": 0.48, "r²SCAN": 0.46}, "doubts_on_the_cross_section": "In HSE06 the capture releases over three times its relaxation energy, where one vibration gives far too little, and other routes usually take over. An attractive centre often captures much faster through its hydrogen-like states.", "direct_multiphonon_cross_section_at_300_K_cm²": {"HSE06": "under 1e-24", "DD-r²SCAN": "under 1e-24", "HISS": "under 1e-24", "r²SCAN": "under 1e-24"}, "in_HSE06": {"coupling_eV_per_u½Å": 0.0035, "coupling_taken_at": "v_O(0)", "Sommerfeld_factor_at_300_K": 20.0}}, "agreement_between_methods": {"the_level_lies": {"in the gap's upper half": "HSE06, DD-r²SCAN, HISS and r²SCAN"}, "the_lower_barrier_on_the_curves_is": {"the electron's": "HSE06, DD-r²SCAN, HISS and r²SCAN"}, "the_electron's_capture_is": {"not inverted": "HSE06, DD-r²SCAN, HISS and r²SCAN"}, "the_hole's_capture_is": {"inverted": "HSE06, DD-r²SCAN, HISS and r²SCAN"}, "range_of_λ_among_the_hybrids_as_percent_of_its_mean": 7}, "atoms_in_HSE06": {"orbital_that_takes_the_carrier": "By Löwdin's projections at x = 0.5 and one k-point, which can make like atoms differ, it has 26% on Y1 (mostly d), 14% on Y2 (mostly d), 11% on Y3 (mostly d), 9% on Y6 (mostly d) and 8% on Y5 (mostly d), and 3% on the half of the atoms that is furthest from the defect.", "bonds_and_near_distances_that_change_most_Å_from_0_to_-1": ["Y3–Y1 4.109 → 3.972", "Y1–O5 2.274 → 2.371", "Y6–O10 2.278 → 2.362", "Y2–Y1 4.088 → 4.012", "Y3–O8 2.259 → 2.327", "O9–Y1 2.311 → 2.369", "Y7–O6 2.268 → 2.212", "O6–Y1 2.266 → 2.320", "Y1–Y4 3.600 → 3.552"], "shortest_distances_between_a_vacancy's_neighbours_Å": ["Y–Y 3.60 → 3.55 (3.53 in the perfect crystal)", "Y–Y 3.59 → 3.57 (3.52 in the perfect crystal)", "Y–Y 3.62 → 3.60 (3.53 in the perfect crystal)", "Y–Y 3.63 → 3.63 (3.52 in the perfect crystal)", "Y–Y 4.11 → 3.97 (4.02 in the perfect crystal)", "Y–Y 4.09 → 4.01 (4.00 in the perfect crystal)"], "columns": "atom | place at x = 0, in Å from the defect's middle | move to x = 1, in Å | moments at x = 0 and 1, in μB", "nearest_atoms": ["Y1 | -1.19 1.64 1.06 | -0.01 -0.07 -0.04 | 0.00 0.27", "Y2 | 1.53 -1.42 1.07 | -0.02 0.03 0.02 | 0.00 0.11", "Y3 | -0.86 -1.42 -1.66 | -0.04 0.05 0.03 | 0.00 0.07", "Y4 | 1.51 1.29 -1.29 | -0.02 0.00 0.01 | 0.00 -0.01", "O1 | 0.11 2.85 -0.44 | -0.01 0.01 0.00 | 0.00 0.00", "O2 | 0.45 -2.83 -0.34 | 0.00 0.02 0.01 | 0.00 -0.01", "O3 | 2.84 -0.34 -0.45 | 0.00 0.00 0.01 | 0.00 0.00", "O4 | 0.45 0.10 -2.87 | 0.01 0.00 -0.01 | 0.00 0.00", "O5 | 0.44 2.45 2.43 | 0.02 0.04 0.02 | 0.00 0.02", "O6 | -2.78 2.46 -0.33 | -0.04 0.08 -0.01 | 0.00 0.03", "O7 | -2.44 -0.34 -2.80 | 0.01 -0.04 -0.09 | 0.00 0.02", "Y5 | -3.79 -1.36 1.03 | 0.05 0.05 -0.05 | 0.00 0.11", "O8 | 0.02 -2.77 -3.24 | 0.00 0.00 -0.01 | 0.00 0.00", "Y6 | -3.80 1.27 -1.95 | 0.07 -0.05 0.04 | 0.00 0.12", "O9 | -2.44 2.90 2.54 | 0.00 -0.01 0.00 | 0.00 0.00", "Y7 | -3.82 3.93 1.05 | 0.01 0.01 0.01 | 0.00 0.01", "O10 | -5.19 2.88 -2.77 | 0.01 0.00 0.01 | 0.00 0.00"]}, "curves_in_HSE06": {"columns": "x | Q in u½Å | the cell's energy in eV above its own minimum, of v_O(0) | of v_O(-1). Brackets mark a point that the curve leaves out, as one charge's electrons are changing their state there or before it, and a dash one that wasn't obtained.", "points": ["-2.23 | -4.39 | 2.600 | –", "-1.64 | -3.23 | 1.401 | –", "-1.08 | -2.12 | 0.602 | –", "-0.52 | -1.03 | 0.141 | (0.717)", "0.00 | 0.00 | 0.000 | 0.418", "0.25 | 0.49 | 0.032 | 0.245", "0.50 | 0.99 | 0.128 | 0.112", "0.75 | 1.48 | 0.288 | 0.029", "1.00 | 1.97 | 0.510 | 0.000", "1.55 | 3.06 | 1.225 | 0.148", "2.11 | 4.16 | 2.253 | 0.607", "2.68 | 5.28 | 3.610 | 1.405", "3.27 | 6.44 | 5.368 | 2.604"]}, "repeats": {"HSE06_in_80_sites_at_one_k_point": {"level_above_valence_band_eV": 5.37, "distance_u½Å": 1.94, "relaxation_energies_eV": [0.81, 0.72], "barriers_eV": {"electron": 0.07, "hole": "over 2.5"}, "sum_of_that_cell's_own_two_relaxation_energies_at_those_structures_eV": {"HSE06 in our DFT code": 0.805, "HSE06 in VASP 6.6.1, at 600 eV": 0.804, "the RPA on HSE06's orbitals, in our DFT code, for which one k-point is rough, above all in a narrow gap": 0.806}}, "HSE06_in_320_sites_at_one_k_point": {"note": "A relaxation energy is a rough one, from an extended curve.", "level_above_valence_band_eV": 5.37, "distance_u½Å": 2.25, "relaxation_energies_eV": [0.81, 0.73], "barriers_eV": {"electron": 0.07, "hole": "over 2.5"}, "cross_sections_at_300_K_cm²": {"electron": 1.5e-18, "hole": "under 1e-24"}}}, "host_crystal": {"primitive_cell_Å": ["5.3045 5.3045 5.3045", "5.3045 -5.3045 -5.3045", "-5.3045 5.3045 -5.3045"], "supercell_matrix": [[-1, 1, 0], [0, -1, 1], [1, 2, 1]], "nearest_image_Å": 15, "means_over_directions_in_r²SCAN": {"optical_permittivity": 3.75, "static_permittivity": 12.8, "mean_longitudinal_optical_phonon_meV": 74}, "masses_of_one_band_and_valley_in_HSE06": {"electron": {"density_of_states": 0.52, "harmonic_mean": 0.52}, "hole": {"density_of_states": 2.9, "harmonic_mean": 2.5}}}, "run_times": ["HSE06 relaxation and search for lower electronic states in our DFT code, 2 runs (159 atoms): 32 to 38 s each on one H200.", "HSE06 relaxation and search for lower electronic states in our DFT code (159 atoms): 37 s on one H100.", "HSE06 in our DFT code: both charges' relaxations, the points of both curves, and the searches for lower electronic states, 3 runs (79 to 319 atoms): 135 to 1,108 s each on one H200.", "HSE06 relaxation of the perfect supercell, and band edges in the primitive cell, in our DFT code, 3 runs (80 to 320 atoms): 16 to 24 s each on one H200.", "HSE06 electron–phonon couplings with the band edges in our DFT code, 2 runs (159 to 319 atoms): 253 to 1,237 s each on one H200.", "DD-r²SCAN in our DFT code: both charges' relaxations, the points of both curves, and the searches for lower electronic states (159 atoms): 343 s on one H200.", "DD-r²SCAN relaxation of the perfect supercell, and band edges in the primitive cell, in our DFT code (160 atoms): 20 s on one H200.", "HISS in our DFT code: both charges' relaxations, the points of both curves, and the searches for lower electronic states (159 atoms): 444 s on one H200.", "HISS relaxation of the perfect supercell, and band edges in the primitive cell, in our DFT code (160 atoms): 37 s on one H200.", "r²SCAN in our DFT code: both charges' relaxations, the points of both curves, and the searches for lower electronic states (159 atoms): 986 s on 32 vCPUs (AMD EPYC).", "r²SCAN relaxation of the perfect supercell, and band edges in the primitive cell, in our DFT code (160 atoms): 18 s on 32 vCPUs (AMD EPYC).", "two points in the RPA on HSE06's orbitals in our DFT code, in the small cell, 2 runs (79 atoms): 206 to 361 s each on one H200."]}